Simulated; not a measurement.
{"formula": "YRh5SnP2", "space_group": "P4/mmm", "property": "Bader charges", "method": {"name": "r²SCAN, with Bader's analysis of the density", "program": "our DFT code", "known_error": "In our tests on over 100 crystals, our DFT code's and VASP's mean charges of an element differed by 0.01 e in the median, and by about 0.3 e at most, in perchlorates, where our DFT code's match a calculation with all the electrons."}, "notes": ["A Bader charge is not an oxidation state: in a salt it's usually smaller, and in an alloy it also counts how the atoms share the space.", "Our own script averages the atoms' charges, and gives any maximum of the density on a bond between two like atoms of a non-metal or metalloid to those atoms.", "Electrons between the atoms, as in an electride, count as an atom's unless the density has a maximum there.", "The values leave out spin–orbit coupling."], "structure": {"cell": {"a": 4.017, "c": 8.589}, "sites": [["Y", "1a", 0, 0, 0], ["Rh", "1d", 0.5, 0.5, 0.5], ["Rh", "4i", 0, 0.5, 0.2655], ["Sn", "1b", 0, 0, 0.5], ["P", "2h", 0.5, 0.5, 0.1378]], "relaxed_in": "r²SCAN", "starting_structure": "a calculated one from the Alexandria database"}, "values": {"mean_charges_e": {"Y": 1.85, "Rh": -0.4, "Sn": 0.83, "P": -0.33}, "mean_basin_volumes_Å3": {"Y": 13.6, "Rh": 16.2, "Sn": 15.3, "P": 14.2}}, "ground_state": {"method": "r²SCAN", "program": "our DFT code", "energy_above_hull_meV_per_atom": 0, "magnetic_order": "none"}, "run_times": {"this_property": ["Our DFT code, r²SCAN single point with Bader charges (9 atoms, 576 k-points): 29 s on 4 vCPUs (AMD EPYC)."]}}